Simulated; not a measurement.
{"formula": "MgAg2Ga5", "space_group": "Pbam", "property": "optical response and colour of a metal", "method": {"name": "r²SCAN", "program": "dft", "known_error": "In our tests on 21 metals, its reflectance near 633 nm missed the measured one by 4 percentage points in the median, but by 19 to 28 in copper, TiN and AuAl₂, and in an earlier test by 38 in VN."}, "notes": ["The spectrum is that of independent particles, without local fields or spin–orbit coupling. The free electrons' damping isn't calculated, but taken as 0.1 eV. The transitions between bands are smeared by 0.1 eV, and their lifetimes, which would smooth peaks and dips, are left out.", "A reflectance is a flat surface's at normal incidence, and the colour is that of its mirror reflection in daylight. They and ε are means over polarisations. The film is free-standing and has that mean ε, and the sunlight is AM1.5G. The sphere is far smaller than the wavelength, and a value for a range is a mean over photon energy.", "r²SCAN puts the filled d bands of Ag too high, so any transitions from them begin too low, in a true metal by some tenths of an eV.", "The lowest plasmon is taken as the first energy at which ε₁ rises through zero with an ε₂ under 2, or under 5 if that zero is sharp. The strongest peak of energy loss can lie far higher. Over 8 eV ε₁ often grazes zero, so the plasmon can be many eV wide, and another zero could have counted. Its energy hasn't been tested against measurement."], "values": {"unscreened_plasma_energy_of_free_electrons_eV": 7.16, "least_unscreened_plasma_energy_over_polarisations_eV": 6.49, "polarisation_of_plasmon_and_onset": "along c", "lowest_plasmon_eV": 12.99, "interband_onset_eV": null, "reflectance_percent": {"450 nm": 80, "550 nm": 80, "633 nm": 80, "650 nm": 80}, "permittivity_at_633_nm": {"ε1": -29, "ε2": 27}, "interband_ε2": {"0.5 eV": 158, "0.75 eV": 87, "1 eV": 54, "1.25 eV": 47, "1.5 eV": 37, "2 eV": 26, "3 eV": 10, "5 eV": 2.4}, "plasmonic_quality_−ε1/ε2_at_633_nm": 1.1, "colour_CIELAB": {"L*": 92, "a*": 0, "b*": 0, "C*": 0}, "sunlight_absorbed_by_an_opaque_piece_percent": 18, "daylight_through_a_10_nm_film_percent": 13, "width_of_hyperbolic_range_eV": 0.0, "absorption_of_a_small_sphere_in_water_um2_per_um3": {"400 to 700 nm": 6.9, "700 to 1350 nm": 1.8}, "mean_interband_ε2_from_800_to_2500_nm": 68}, "structure": {"cell": {"a": 5.441, "b": 13.222, "c": 3.957}, "sites": [["Mg", "2a", 0, 0, 0], ["Ag", "4h", 0.2394, 0.1263, 0.5], ["Ga", "2c", 0, 0.5, 0], ["Ga", "4g", 0.0003, 0.2472, 0], ["Ga", "4h", 0.2357, 0.3738, 0.5]], "relaxed_in": "r²SCAN", "starting_structure": "a calculated one from the Alexandria database"}, "ground_state": {"method": "r²SCAN", "program": "dft", "energy_above_hull_meV_per_atom": 108, "magnetic_order": "none"}, "notes_on_the_results": {"notes": ["The free electrons' plasma energy is 7.16 eV (7.0 along a, 6.5 along b and 7.9 along c). The plasmon is given for light polarised along c, where the crystal conducts best. With the transitions between bands, the lowest plasmon lies at 12.99 eV, where that polarisation's ε₁ rises through zero and ε₂, with the free electrons' part, is 0.52.", "For light polarised along c, the ε₂ of the transitions between bands is already over 1 at 0.3 eV, the lowest energy that is looked at, so no onset is given. A clear window, in which it stays under 1 just above the plasmon, is looked for only where the plasmon lies under 5 eV.", "At 633 nm, depending on the polarisation, it reflects 77% along a, 79% along b and 83% along c, a contrast of 6 points.", "The absorption of a small sphere of it in water has no strong, clear peak between 0.5 and 5 eV, but rises to 119 μm² per μm³ by 5 eV. The sphere's plasmon needs ε₁ near −3.5 and a small ε₂."]}, "run_times": {"this_property": ["r²SCAN single point with independent-particle optics (16 atoms, 216 k-points, 108-point k-mesh for the optics, 200 bands, k·p interpolation between the k-points): 6.0 min on 4 vCPUs (Intel Xeon)."]}}